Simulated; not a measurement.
{"subject": "Diffusion of Ni along the coincidence interface of Cu(111) with C-terminated 3C-SiC(-1-1-1)", "series": ["Solutes and the host's own atoms diffusing along the coincidence interface of Cu(111) with C-terminated 3C-SiC(-1-1-1), in which the moving element changes", "Diffusion of Ni along interfaces of Cu (fcc), in which the liner or cap changes"], "method": "Plane-wave PAW r²SCAN in our DFT code, at a cutoff of 480 eV, with no spin–orbit coupling, zero-point energy, tunnelling or entropy. The periodic cell has 163 sites and one defect, 9.1 Å from its images. Its size is fixed, as are the atoms at its second interface, 14.4 Å away through the Cu and 10.3 Å on the other side. The perfect crystal's cell has 108 sites, and meshes that are about as dense. A learned potential proposed the defect's forms and the hops between them, some of several atoms at once, from 4.5 Å into the Cu, where heights are negative, to 1.0 Å beyond the interface. The guest wasn't tried on the sites of the SiC or inside that, where it may lie lower. An optimiser of ours then relaxed on r²SCAN's forces the forms that might be lowest, and the forms and saddles of the lowest routes, aiming at 0.03 eV/Å, on 6 k-points and with a Gaussian smearing of 0.25 eV. It passed by those of the host's hops that the potential, corrected by the case's DFT results, put about 0.3 eV or more under their route's top. Hops in which atoms pass from site to site in a ring round the cell were left out. Each relaxed hop was traced from end to end, in steps that move no atom by more than about 1 Å, so a short one may have no points but its ends and its top. No frequencies were calculated. Each energy is a single point on 34 k-points, with a search for lower electronic states, extrapolated from a smearing of 0.15 eV. There the program solves a few k-points and interpolates to the rest, and the search's trials take a coarser mesh. The other methods are such single points on r²SCAN's deciding structures, on 34 k-points, scaled to their own volume of Cu: PBEsol (390 eV, lengths × 0.9964) and RPBE (390 eV, lengths × 1.0269). Lengths, charges and moments are r²SCAN's. A route is a chain of hops that carries Ni on without end, at least partly along the named direction, and its migration barrier is its highest point over that defect's lowest form. A guest and its vacancy or extra atom travel together, within about half the cell's width, so routes on which they part are left out. Each activation energy counts from the lowest state in its own cell, so where the interface binds the mover it can have a higher one than the crystal and still carry more. An activation energy adds the cost of forming that defect from the lowest state of Ni in the same cell, with the host's atoms taken from or given to the perfect crystal.", "known_errors": "In random cases without a gap, a second search, twice as hard and on another potential, changed the easiest direction's value by 0.03 eV on average (2% of the mean value), and by over 0.1 eV in 4 of 32, and the other direction's by 0.02 eV on average (1% of the mean value), and by over 0.1 eV in 3 of 32. In tests, mostly of metals' grain boundaries, a new search in a cell of about twice the area changed the easiest direction's value by 0.15 eV on average (8% of the mean value), and by over 0.1 eV in 7 of 12, and the other direction's by 0.13 eV on average (6% of the mean value), and by over 0.1 eV in 3 of 11. One ordered boundary or interface at 0 K isn't a real one, which is more disordered and has many routes.", "lab_check": "This sort missed its lab check, of activation energies along wires' interfaces. Differences between liners or caps were off by 0.39 eV, or 128% of their measured size. Real liners and caps are often amorphous, and ours are crystals.", "clean_interface": {"method": "r²SCAN", "surface_cells_of_wire_and_partner": [13, 9], "angle_between_their_shortest_lattice_vectors_deg": 13.9, "wire_strain_percent": 0, "partner_principal_strains_percent": [-1.4, -1.4], "wire_thickness_A": 14.4, "partner_thickness_A": 10.3, "wire_atoms_in_a_full_layer": 13, "wire_atoms_added_at_the_interface": 0, "wires_outer_layers": [{"atoms": 13, "spacing_from_the_partners_first_layer_A": 1.86}], "pairs_across_the_interface": {"Cu-C": {"shortest_A": 1.98, "within_2.5_A": {"pairs_per_nm2": 26.4, "mean_A": 2.25}}, "Cu-Si": {"shortest_A": 2.51, "within_2.92_A": {"pairs_per_nm2": 16.7, "mean_A": 2.69}}}, "work_of_separation_J_m2": 3.07, "work_of_parting_one_layer_within_the_wire_J_m2": 3.39, "found_by": "learned potentials' searches over translations and the number of the wire's atoms, with the lowest forms relaxed in r²SCAN. The orientation and termination were chosen, and the interface was kept sharp."}, "in_the_perfect_crystal": [{"defect": "Ni on a site", "searched": {"PET-MAD": {"starts": 5, "forms": 1}, "r²SCAN": {"forms": 1}}, "forms": [{"form": "A", "Ni": {"neighbours_A": {"Cu": [2.51, 2.51, 2.51, 2.51, 2.52, 2.52, 2.52, 2.52, 2.52, 2.52, 2.52, 2.52]}, "next_atom_beyond_those_A": 3.57, "Voronoi_volume_A3": 11.3, "from_the_nearest_Cu_site_A": 0.0, "Bader_charge_e": -0.08, "moment_muB": -0.0}, "over_the_lowest_form_eV": {"r²SCAN": 0.0}}], "lowest_form_over_the_lowest_state_of_Ni_here_eV": {"r²SCAN": 0.0, "PBEsol": 0.0, "RPBE": 0.0}}, {"defect": "Ni in place of Cu, with one Cu vacancy", "searched": {"PET-MAD": {"starts": 20, "forms": 6, "paths": 10}, "r²SCAN": {"forms": 6, "paths": 2}}, "forms": [{"form": "A", "Ni": {"neighbours_A": {"Cu": [2.51, 2.51, 2.51, 2.51, 2.51, 2.51, 2.51, 2.51, 2.52, 2.52, 2.52, 2.52]}, "next_atom_beyond_those_A": 3.57, "Voronoi_volume_A3": 11.2, "from_the_nearest_Cu_site_A": 0.01, "Bader_charge_e": -0.09, "moment_muB": 0.0}, "emptiest_Cu_site_before_it_was_emptied": {"neighbours_A": {"Cu": [2.53, 2.53, 2.53, 2.53, 2.53, 2.53, 2.53, 2.53, 2.53, 2.53, 2.53, 2.53]}, "next_atom_beyond_those_A": 3.58, "Voronoi_volume_A3": 11.4}, "nearest_atom_to_that_site_now_A": 2.49, "Ni_to_that_A": 3.57, "over_the_lowest_form_eV": {"r²SCAN": 0.0}}, {"form": "B", "Ni": {"neighbours_A": {"Cu": [2.51, 2.51, 2.51, 2.51, 2.51, 2.51, 2.52, 2.52, 2.52, 2.52, 2.52, 2.54]}, "next_atom_beyond_those_A": 3.57, "Voronoi_volume_A3": 11.3, "from_the_nearest_Cu_site_A": 0.0, "Bader_charge_e": -0.08, "moment_muB": 0.0}, "emptiest_Cu_site_before_it_was_emptied": {"neighbours_A": {"Cu": [2.53, 2.53, 2.53, 2.53, 2.53, 2.53, 2.53, 2.53, 2.53, 2.53, 2.53, 2.53]}, "next_atom_beyond_those_A": 3.58, "Voronoi_volume_A3": 11.4}, "nearest_atom_to_that_site_now_A": 2.49, "Ni_to_that_A": 5.06, "over_the_lowest_form_eV": {"r²SCAN": 0.04}}, {"form": "C", "Ni": {"neighbours_A": {"Cu": [2.49, 2.49, 2.49, 2.49, 2.51, 2.51, 2.51, 2.51, 2.51, 2.51, 2.51]}, "next_atom_beyond_those_A": 3.56, "Voronoi_volume_A3": 11.9, "from_the_nearest_Cu_site_A": 0.0, "Bader_charge_e": -0.08, "moment_muB": -0.0}, "emptiest_Cu_site_before_it_was_emptied": {"neighbours_A": {"Cu": [2.53, 2.53, 2.53, 2.53, 2.53, 2.53, 2.53, 2.53, 2.53, 2.53, 2.53, 2.53]}, "next_atom_beyond_those_A": 3.58, "Voronoi_volume_A3": 11.4}, "nearest_atom_to_that_site_now_A": 2.48, "Ni_to_that_A": 2.53, "over_the_lowest_form_eV": {"r²SCAN": 0.09}}], "lowest_form_over_the_lowest_state_of_Ni_here_eV": {"r²SCAN": 1.14, "PBEsol": 1.24, "RPBE": 0.99}, "main_hops": [{"hop": 1, "between_forms": ["C", "C"], "atoms_that_move_A": [["Ni", 2.52]], "Ni_at_the_top": {"neighbours_A": {"Cu": [2.33, 2.33, 2.33, 2.33, 2.69, 2.7, 2.7, 2.7]}, "next_atom_beyond_those_A": 3.3, "Voronoi_volume_A3": 14.2, "Bader_charge_e": 0.02, "moment_muB": -0.0}, "top_over_its_two_ends_eV": {"r²SCAN": [1.05, 1.05]}, "top_over_the_lowest_form_eV": {"r²SCAN": 1.14}}], "lowest_route_in_any_direction": {"hops_in_a_repeat": 5, "repeat_A": 2.53, "highest_hop": 1, "migration_barrier_eV": {"r²SCAN": 1.14, "PBEsol": 1.14, "RPBE": 0.99}}}, {"defect": "Ni as an interstitial, or on a site beside an interstitial Cu atom", "not_calculated": "The learned potential put this defect's forms, and any routes that it found, over 1 eV above another's."}], "at_the_interface": [{"defect": "Ni on a site", "searched": {"PET-MAD": {"starts": 26, "forms": 10}, "r²SCAN": {"forms": 9}}, "forms": [{"form": "A", "Ni": {"height_A": -3.01, "neighbours_A": {"Cu": [2.47, 2.49, 2.5, 2.5, 2.51, 2.51, 2.51, 2.52, 2.52, 2.52, 2.54, 2.55]}, "next_atom_beyond_those_A": 3.54, "Voronoi_volume_A3": 11.2, "from_the_nearest_Cu_site_A": 0.02, "Bader_charge_e": -0.1, "moment_muB": -0.0}, "over_the_lowest_form_eV": {"r²SCAN": 0.0}}, {"form": "B", "Ni": {"height_A": -0.99, "neighbours_A": {"C": [1.94]}, "next_atom_beyond_those_A": 2.49, "Voronoi_volume_A3": 10.9, "from_the_nearest_Cu_site_A": 0.01, "Bader_charge_e": 0.07, "moment_muB": 0.0}, "over_the_lowest_form_eV": {"r²SCAN": 0.03}}, {"form": "C", "Ni": {"height_A": -3.01, "neighbours_A": {"Cu": [2.45, 2.5, 2.5, 2.5, 2.51, 2.51, 2.51, 2.52, 2.52, 2.54, 2.55, 2.55]}, "next_atom_beyond_those_A": 3.53, "Voronoi_volume_A3": 11.2, "from_the_nearest_Cu_site_A": 0.01, "Bader_charge_e": -0.09, "moment_muB": 0.0}, "over_the_lowest_form_eV": {"r²SCAN": 0.05}}], "lowest_form_over_the_lowest_state_of_Ni_here_eV": {"r²SCAN": 0.0, "PBEsol": 0.0, "RPBE": 0.0}}, {"defect": "Ni in place of Cu, with one Cu vacancy", "searched": {"PET-MAD": {"starts": 240, "forms": 208, "paths": 155}, "r²SCAN": {"forms": 24, "paths": 9, "further_tops_looked_at": 8}}, "forms": [{"form": "A", "Ni": {"height_A": -3.0, "neighbours_A": {"Cu": [2.47, 2.47, 2.49, 2.51, 2.51, 2.51, 2.52, 2.52, 2.53, 2.53, 2.55, 2.56]}, "next_atom_beyond_those_A": 3.52, "Voronoi_volume_A3": 11.2, "from_the_nearest_Cu_site_A": 0.12, "Bader_charge_e": -0.1, "moment_muB": -0.0}, "emptiest_Cu_site_before_it_was_emptied": {"height_A": -0.91, "neighbours_A": {"C": [2.29, 2.49, 2.94], "Cu": [2.43, 2.47, 2.47, 2.52, 2.55, 2.56, 2.57, 2.57, 2.61], "Si": [2.51]}, "next_atom_beyond_those_A": 3.51, "Voronoi_volume_A3": 11.3}, "nearest_atom_to_that_site_now_A": 2.25, "Ni_to_that_A": 4.54, "over_the_lowest_form_eV": {"r²SCAN": 0.0}}, {"form": "B", "Ni": {"height_A": -3.0, "neighbours_A": {"Cu": [2.47, 2.5, 2.5, 2.51, 2.51, 2.51, 2.51, 2.52, 2.53, 2.53, 2.55, 2.55]}, "next_atom_beyond_those_A": 3.54, "Voronoi_volume_A3": 11.2, "from_the_nearest_Cu_site_A": 0.04, "Bader_charge_e": -0.09, "moment_muB": 0.0}, "emptiest_Cu_site_before_it_was_emptied": {"height_A": -0.91, "neighbours_A": {"C": [2.29, 2.49, 2.94], "Cu": [2.43, 2.47, 2.47, 2.52, 2.55, 2.56, 2.57, 2.57, 2.61], "Si": [2.51]}, "next_atom_beyond_those_A": 3.51, "Voronoi_volume_A3": 11.3}, "nearest_atom_to_that_site_now_A": 2.3, "Ni_to_that_A": 4.35, "over_the_lowest_form_eV": {"r²SCAN": 0.01}}, {"form": "C", "Ni": {"height_A": -3.0, "neighbours_A": {"Cu": [2.43, 2.49, 2.51, 2.51, 2.52, 2.52, 2.52, 2.52, 2.52, 2.54, 2.56, 2.57]}, "next_atom_beyond_those_A": 3.54, "Voronoi_volume_A3": 11.3, "from_the_nearest_Cu_site_A": 0.13, "Bader_charge_e": -0.09, "moment_muB": -0.0}, "emptiest_Cu_site_before_it_was_emptied": {"height_A": -0.91, "neighbours_A": {"C": [2.29, 2.49, 2.94], "Cu": [2.43, 2.47, 2.47, 2.52, 2.55, 2.56, 2.57, 2.57, 2.61], "Si": [2.51]}, "next_atom_beyond_those_A": 3.51, "Voronoi_volume_A3": 11.3}, "nearest_atom_to_that_site_now_A": 2.24, "Ni_to_that_A": 4.25, "over_the_lowest_form_eV": {"r²SCAN": 0.04}}, {"form": "D", "Ni": {"height_A": -0.8, "neighbours_A": {"C": [2.2, 2.42, 2.79], "Si": [2.42], "Cu": [2.44, 2.48, 2.52, 2.55, 2.57, 2.58, 2.59, 2.61, 2.65]}, "next_atom_beyond_those_A": 3.47, "Voronoi_volume_A3": 11.2, "from_the_nearest_Cu_site_A": 0.14, "Bader_charge_e": 0.21, "moment_muB": 0.6}, "emptiest_Cu_site_before_it_was_emptied": {"height_A": -0.87, "neighbours_A": {"C": [2.27, 2.46, 2.89], "Cu": [2.42, 2.49, 2.49, 2.54, 2.56, 2.57, 2.58, 2.6, 2.61], "Si": [2.71]}, "next_atom_beyond_those_A": 3.08, "Voronoi_volume_A3": 11.4}, "nearest_atom_to_that_site_now_A": 2.28, "Ni_to_that_A": 4.42, "over_the_lowest_form_eV": {"r²SCAN": 0.12}}, {"form": "E", "Ni": {"height_A": -0.91, "neighbours_A": {"C": [2.01]}, "next_atom_beyond_those_A": 2.43, "Voronoi_volume_A3": 11.6, "from_the_nearest_Cu_site_A": 0.13, "Bader_charge_e": 0.13, "moment_muB": 0.2}, "emptiest_Cu_site_before_it_was_emptied": {"height_A": -0.91, "neighbours_A": {"C": [2.29, 2.49, 2.94], "Cu": [2.43, 2.47, 2.47, 2.52, 2.55, 2.56, 2.57, 2.57, 2.61], "Si": [2.51]}, "next_atom_beyond_those_A": 3.51, "Voronoi_volume_A3": 11.3}, "nearest_atom_to_that_site_now_A": 2.25, "Ni_to_that_A": 2.52, "over_the_lowest_form_eV": {"r²SCAN": 0.13}}], "lowest_form_over_the_lowest_state_of_Ni_here_eV": {"r²SCAN": 0.55, "PBEsol": 0.69, "RPBE": 0.44}, "main_hops": [{"hop": 1, "between_forms": ["one that isn't listed", "one that isn't listed"], "atoms_that_move_A": [["Cu", 2.82]], "Cu_at_the_top": {"height_A": -0.94, "neighbours_A": {"C": [2.06], "Cu": [2.29, 2.34, 2.59, 2.65], "Ni": [2.37], "Si": [2.57]}, "next_atom_beyond_those_A": 2.92, "Voronoi_volume_A3": 13.7, "Bader_charge_e": 0.26, "moment_muB": -0.0}, "top_over_the_lowest_form_eV": {"r²SCAN": 0.85}}, {"hop": 2, "between_forms": ["E", "D"], "atoms_that_move_A": [["Ni", 2.61], ["Cu", 2.27]], "Ni_at_the_top": {"height_A": -0.63, "neighbours_A": {"C": [2.16, 2.31, 2.49], "Cu": [2.32, 2.39, 2.53, 2.68], "Si": [2.66]}, "next_atom_beyond_those_A": 2.8, "Voronoi_volume_A3": 12.9, "Bader_charge_e": 0.49, "moment_muB": 1.09}, "top_over_its_two_ends_eV": {"r²SCAN": [0.76, 0.78]}, "top_over_the_lowest_form_eV": {"r²SCAN": 0.89}}], "lowest_route_along_[-101]": {"hops_in_a_repeat": 20, "repeat_A": {"[-101]": 2.53, "[1-21]": 8.76}, "highest_hop": 2, "migration_barrier_eV": {"r²SCAN": 0.89, "PBEsol": 1.13, "RPBE": 0.94}}, "lowest_route_along_[1-21]": {"hops_in_a_repeat": 20, "repeat_A": {"[-101]": 2.53, "[1-21]": 8.76}, "highest_hop": 2, "migration_barrier_eV": {"r²SCAN": 0.89, "PBEsol": 1.13, "RPBE": 0.94}}}, {"defect": "Ni as an interstitial, or on a site beside an interstitial Cu atom", "not_calculated": "The learned potential put this defect's forms, and any routes that it found, over 1 eV above another's."}], "result": {"in the perfect crystal": {"carried_in_r²SCAN_by": "Ni in place of Cu, with one Cu vacancy", "activation_energy_eV": {"r²SCAN": 2.28, "PBEsol": 2.38, "RPBE": 1.98}}, "along [-101]": {"carried_in_r²SCAN_by": "Ni in place of Cu, with one Cu vacancy", "activation_energy_eV": {"r²SCAN": 1.44, "PBEsol": 1.82, "RPBE": 1.38}}, "along [1-21]": {"carried_in_r²SCAN_by": "Ni in place of Cu, with one Cu vacancy", "activation_energy_eV": {"r²SCAN": 1.44, "PBEsol": 1.82, "RPBE": 1.38}}, "segregation_energy_eV_negative_if_bound": {"r²SCAN": -0.04, "PBEsol": -0.03, "RPBE": -0.02}, "easiest_top_over_the_lowest_state_in_the_perfect_crystal_eV": {"r²SCAN": 1.4, "PBEsol": 1.79, "RPBE": 1.36}, "easiest_direction_less_the_perfect_crystal_eV": {"r²SCAN": -0.84, "PBEsol": -0.56, "RPBE": -0.6}, "agreement": "The methods agree on the sign. In r²SCAN, PBEsol and RPBE the activation energy is lower along the interface. They span 0.28 eV, or 33% of the largest.", "with_the_segregation_energy_counted": {"about": "That difference plus the segregation energy is the change in the activation energy of the flux of Ni, while it's dilute and in equilibrium with the perfect crystal. A strongly bound one soon fills its sites, and then gains less.", "easiest_direction_less_the_perfect_crystal_eV": {"r²SCAN": -0.88, "PBEsol": -0.6, "RPBE": -0.62}, "agreement": "The methods agree on the sign. In r²SCAN, PBEsol and RPBE that flux has a lower activation energy along the interface. They span 0.28 eV, or 32% of the largest."}, "second_code": "On the same structures and the relaxations' k-points, r²SCAN gives the easiest route a migration barrier of 0.91 eV in our DFT code and 1.10 eV in VASP, 21% apart.", "log10_rates": {"about": "The common logarithm of (kT/h) exp(−E/kT), per second, with that activation energy as E. The prefactor is assumed, and entropies and correlation are left out, so it may be off by a few powers of ten.", "at_100_C": {"easiest direction": {"r²SCAN": -6.6, "PBEsol": -11.7, "RPBE": -5.7, "spread": 6.0}, "perfect crystal": {"r²SCAN": -17.9, "PBEsol": -19.3, "RPBE": -13.9, "spread": 5.4}}, "at_400_C": {"easiest direction": {"r²SCAN": 2.4, "PBEsol": -0.5, "RPBE": 2.8, "spread": 3.3}, "perfect crystal": {"r²SCAN": -3.9, "PBEsol": -4.7, "RPBE": -1.7, "spread": 3.0}}}}, "structures": {"of": "Ni in place of Cu, with one Cu vacancy, at the interface, relaxed in r²SCAN", "cell_A": [[8.8487, 2.1895, 0.0], [-6.3205, 6.5684, 0.0], [0.0, 0.0, 24.6943]], "interface_at_z_A": 12.35, "symbols": "C C C C C C C C C Si Si Si Si Si Si Si Si Si Cu Cu Cu Cu Cu Cu Cu Cu Cu Cu Cu Cu Cu C C C C C C C C C Si Si Si Si Si Si Si Si Si C C C C C C C C C Si Si Si Si Si Si Si Si Si C C C C C C C C C Si Si Si Si Si Si Si Si Si Cu Cu Cu Cu Cu Cu Cu Cu Cu Cu Cu Cu Cu Cu Cu Cu Cu Cu Cu Cu Cu Cu Cu Cu Cu Cu Cu Cu Cu Cu Cu Cu Cu Cu Cu Cu Cu Cu Cu Cu Cu Cu Cu Cu Cu Cu Cu Cu Cu Cu Cu Cu Cu Cu Cu Cu Cu Cu Cu Cu Cu Cu Cu Cu Cu Cu Cu Cu Cu Cu Cu Cu Cu Cu Cu Cu Ni", "lowest_form_A": [[4.63, 6.55, 20.83], [0.0, 0.0, 20.83], [1.68, 5.85, 20.83], [-2.1, 2.19, 20.83], [5.89, 1.47, 20.83], [-1.26, 5.11, 20.84], [3.79, 3.65, 20.83], [-3.38, 7.29, 20.83], [0.86, 2.93, 20.83], [-2.52, 3.89, 21.5], [-4.64, 6.06, 21.48], [3.36, 5.35, 21.5], [-0.4, 1.71, 21.48], [1.25, 7.56, 21.48], [0.43, 4.63, 21.5], [5.48, 3.18, 21.5], [-1.69, 6.81, 21.5], [2.54, 2.43, 21.5], [5.08, 4.35, 23.7], [3.79, 6.54, 23.66], [0.0, 0.0, 23.53], [-1.2, 2.2, 23.7], [-2.51, 4.33, 23.79], [-3.81, 6.51, 23.7], [1.3, 2.2, 23.66], [0.04, 4.42, 23.79], [-1.32, 6.58, 23.79], [3.76, 2.18, 23.7], [2.54, 4.41, 23.7], [1.23, 6.62, 23.7], [6.3, 2.21, 23.66], [-0.43, 8.01, 13.28], [3.78, 3.64, 13.25], [2.94, 0.74, 13.3], [1.68, 5.81, 13.24], [0.82, 2.9, 13.26], [-0.02, -0.01, 13.33], [-1.3, 5.13, 13.21], [6.71, 4.38, 13.27], [-4.23, 4.38, 13.3], [1.26, 7.52, 13.87], [5.46, 3.15, 13.87], [-1.71, 6.81, 13.9], [3.36, 5.35, 13.88], [2.49, 2.43, 13.88], [-4.65, 6.09, 13.88], [0.39, 4.61, 13.78], [-0.44, 1.69, 13.88], [-2.54, 3.9, 13.88], [5.46, 3.16, 15.78], [3.36, 5.35, 15.78], [2.52, 2.44, 15.79], [1.25, 7.53, 15.78], [0.4, 4.62, 15.74], [-0.44, 1.7, 15.79], [-1.7, 6.81, 15.8], [-2.54, 3.9, 15.79], [-4.64, 6.08, 15.79], [7.15, 2.67, 16.4], [5.05, 4.86, 16.4], [4.2, 1.94, 16.41], [2.94, 7.05, 16.4], [2.08, 4.14, 16.39], [1.25, 1.22, 16.41], [-0.01, 6.31, 16.4], [-0.85, 3.41, 16.4], [-2.96, 5.59, 16.42], [5.06, 4.86, 18.3], [2.94, 7.05, 18.31], [2.1, 4.14, 18.3], [7.16, 2.67, 18.3], [-0.01, 6.32, 18.3], [-0.84, 3.41, 18.3], [4.2, 1.94, 18.31], [-2.96, 5.59, 18.31], [1.26, 1.22, 18.31], [-2.1, 2.19, 18.93], [4.63, 6.56, 18.93], [3.78, 3.65, 18.93], [-0.0, -0.0, 18.92], [1.68, 5.84, 18.93], [0.84, 2.92, 18.93], [5.89, 1.46, 18.93], [-1.27, 5.11, 18.94], [-3.38, 7.29, 18.93], [6.35, 3.67, 1.1], [5.06, 5.84, 1.12], [-5.05, 5.83, 1.06], [0.04, 1.46, 1.06], [-1.23, 3.66, 1.13], [-2.51, 5.84, 1.13], [2.56, 1.45, 1.1], [1.3, 3.64, 1.12], [0.02, 5.86, 1.13], [5.08, 1.49, 1.12], [3.82, 3.66, 1.12], [2.54, 5.84, 1.1], [1.28, 8.05, 1.06], [7.64, 2.94, 3.15], [-2.49, 2.94, 3.18], [-3.76, 5.12, 3.17], [1.31, 0.74, 3.15], [0.05, 2.92, 3.17], [-1.22, 5.12, 3.19], [-2.48, 7.31, 3.18], [2.58, 2.92, 3.18], [1.31, 5.12, 3.18], [0.05, 7.32, 3.17], [5.11, 2.94, 3.18], [3.82, 5.12, 3.18], [2.57, 7.31, 3.15], [-2.47, 4.4, 5.24], [-3.73, 6.59, 5.23], [1.34, 2.2, 5.24], [0.06, 4.39, 5.24], [-1.19, 6.59, 5.24], [3.87, 2.21, 5.24], [2.59, 4.39, 5.25], [1.33, 6.58, 5.24], [6.39, 2.21, 5.23], [5.12, 4.4, 5.24], [3.85, 6.59, 5.24], [0.07, 0.02, 5.22], [-1.2, 2.2, 5.23], [-1.19, 3.67, 7.31], [-2.43, 5.87, 7.3], [2.63, 1.48, 7.31], [1.35, 3.66, 7.31], [0.1, 5.85, 7.31], [5.16, 1.48, 7.31], [3.88, 3.67, 7.31], [2.62, 5.86, 7.31], [1.36, 8.05, 7.3], [6.4, 3.68, 7.31], [5.14, 5.87, 7.31], [-4.97, 5.87, 7.3], [0.08, 1.48, 7.29], [0.07, 2.95, 9.36], [-1.13, 5.14, 9.37], [-2.38, 7.34, 9.39], [2.63, 2.94, 9.39], [1.39, 5.1, 9.38], [0.15, 7.3, 9.36], [5.16, 2.95, 9.39], [3.89, 5.14, 9.38], [7.68, 2.93, 9.36], [-2.44, 2.96, 9.38], [-3.67, 5.17, 9.36], [1.36, 0.77, 9.36], [1.24, 2.35, 11.38], [-1.04, 6.51, 11.49], [3.87, 2.25, 11.51], [2.68, 4.42, 11.5], [1.49, 6.5, 11.36], [6.41, 2.1, 11.41], [5.21, 4.41, 11.51], [4.03, 6.65, 11.38], [0.1, 0.0, 11.36], [-1.22, 2.19, 11.42], [-2.3, 4.47, 11.43], [-3.65, 6.71, 11.39], [2.66, 7.33, 9.34]], "top_of_the_easiest_route_A": [[4.63, 6.55, 20.83], [0.0, 0.0, 20.83], [1.68, 5.85, 20.83], [-2.1, 2.19, 20.83], [5.89, 1.47, 20.83], [-1.26, 5.11, 20.84], [3.79, 3.65, 20.83], [-3.38, 7.29, 20.83], [0.86, 2.93, 20.83], [-2.52, 3.89, 21.5], [-4.64, 6.06, 21.48], [3.36, 5.35, 21.5], [-0.4, 1.71, 21.48], [1.25, 7.56, 21.48], [0.43, 4.63, 21.5], [5.48, 3.18, 21.5], [-1.69, 6.81, 21.5], [2.54, 2.43, 21.5], [5.08, 4.35, 23.7], [3.79, 6.54, 23.66], [0.0, 0.0, 23.53], [-1.2, 2.2, 23.7], [-2.51, 4.33, 23.79], [-3.81, 6.51, 23.7], [1.3, 2.2, 23.66], [0.04, 4.42, 23.79], [-1.32, 6.58, 23.79], [3.76, 2.18, 23.7], [2.54, 4.41, 23.7], [1.23, 6.62, 23.7], [6.3, 2.21, 23.66], [-0.39, 7.97, 13.25], [3.83, 3.62, 13.25], [2.96, 0.73, 13.3], [1.67, 5.81, 13.28], [0.83, 2.9, 13.28], [0.01, -0.02, 13.32], [-1.23, 5.11, 13.23], [6.74, 4.36, 13.29], [-4.19, 4.37, 13.29], [1.29, 7.52, 13.88], [5.5, 3.12, 13.87], [-1.69, 6.81, 13.86], [3.38, 5.33, 13.85], [2.53, 2.43, 13.86], [-4.62, 6.08, 13.88], [0.43, 4.59, 13.91], [-0.42, 1.68, 13.88], [-2.51, 3.87, 13.88], [5.49, 3.14, 15.78], [3.38, 5.34, 15.77], [2.53, 2.43, 15.78], [1.28, 7.52, 15.79], [0.42, 4.61, 15.8], [-0.42, 1.69, 15.8], [-1.68, 6.8, 15.78], [-2.51, 3.88, 15.78], [-4.62, 6.07, 15.79], [7.18, 2.66, 16.41], [5.07, 4.85, 16.39], [4.22, 1.93, 16.4], [2.96, 7.04, 16.41], [2.12, 4.13, 16.41], [1.27, 1.21, 16.41], [0.0, 6.32, 16.41], [-0.84, 3.39, 16.42], [-2.94, 5.58, 16.41], [5.07, 4.85, 18.3], [2.96, 7.05, 18.31], [2.11, 4.13, 18.31], [7.17, 2.67, 18.31], [0.0, 6.32, 18.31], [-0.84, 3.4, 18.32], [4.21, 1.94, 18.3], [-2.94, 5.58, 18.31], [1.27, 1.21, 18.31], [-2.1, 2.18, 18.93], [4.64, 6.56, 18.93], [3.8, 3.64, 18.93], [0.01, -0.01, 18.92], [1.69, 5.84, 18.93], [0.85, 2.91, 18.93], [5.9, 1.46, 18.93], [-1.26, 5.1, 18.94], [-3.37, 7.29, 18.93], [6.32, 3.69, 1.1], [5.03, 5.85, 1.12], [-5.08, 5.85, 1.06], [0.01, 1.48, 1.06], [-1.26, 3.67, 1.13], [-2.54, 5.85, 1.12], [2.53, 1.47, 1.09], [1.28, 3.66, 1.11], [-0.01, 5.88, 1.12], [5.05, 1.5, 1.12], [3.79, 3.67, 1.11], [2.51, 5.86, 1.09], [1.26, 8.07, 1.06], [7.58, 2.97, 3.14], [-2.54, 2.97, 3.18], [-3.81, 5.15, 3.17], [1.26, 0.76, 3.14], [0.0, 2.95, 3.16], [-1.27, 5.15, 3.18], [-2.53, 7.34, 3.17], [2.53, 2.95, 3.17], [1.25, 5.15, 3.17], [-0.0, 7.36, 3.16], [5.05, 2.97, 3.17], [3.77, 5.15, 3.17], [2.51, 7.34, 3.14], [-2.55, 4.45, 5.24], [-3.8, 6.63, 5.23], [1.26, 2.24, 5.22], [-0.02, 4.44, 5.23], [-1.27, 6.64, 5.22], [3.79, 2.25, 5.24], [2.51, 4.43, 5.23], [1.26, 6.63, 5.22], [6.32, 2.26, 5.23], [5.04, 4.45, 5.23], [3.77, 6.63, 5.23], [-0.01, 0.06, 5.21], [-1.27, 2.26, 5.22], [-1.29, 3.75, 7.31], [-2.53, 5.94, 7.31], [2.52, 1.54, 7.3], [1.23, 3.72, 7.27], [-0.02, 5.93, 7.28], [5.06, 1.56, 7.3], [3.77, 3.73, 7.3], [2.51, 5.9, 7.29], [1.27, 8.1, 7.29], [6.31, 3.75, 7.3], [5.03, 5.92, 7.31], [-5.07, 5.91, 7.29], [-0.01, 1.53, 7.28], [-0.06, 2.96, 9.32], [-1.24, 5.26, 9.41], [-2.49, 7.48, 9.37], [2.46, 3.04, 9.36], [1.18, 5.19, 9.3], [0.01, 7.41, 9.38], [5.03, 3.08, 9.36], [3.75, 5.22, 9.4], [2.52, 7.33, 9.39], [7.56, 2.99, 9.34], [-2.57, 3.07, 9.39], [-3.74, 5.26, 9.34], [1.25, 0.78, 9.36], [1.17, 2.18, 11.4], [-0.01, 4.17, 11.42], [3.63, 2.61, 11.43], [2.22, 5.27, 11.41], [6.16, 2.27, 11.38], [4.97, 4.6, 11.54], [4.03, 6.88, 11.4], [-0.1, 0.01, 11.36], [-1.44, 2.19, 11.38], [-2.38, 4.67, 11.46], [-3.61, 6.86, 11.37], [-0.15, 6.47, 11.72]]}, "run_times": ["search for forms and paths on the learned potential PET-MAD, 16 runs (107 to 163 atoms): 2 to 5,309 s each on 8 vCPUs (AMD EPYC, AMD EPYC 9755).", "search for forms and paths on the learned potential PET-MAD, 2 runs (162 to 164 atoms): 3,182 to 14,313 s each on 16 vCPUs (AMD EPYC 9755).", "force constants on the learned potential PET-MAD, from which DFT's optimiser starts, 18 runs (162 to 163 atoms): 70 to 341 s each on 8 vCPUs (AMD EPYC 9755).", "r²SCAN relaxations of forms, paths and saddles in our DFT code, 19 runs (162 to 163 atoms): 17 to 137 s each on one H100.", "r²SCAN single point, with a search for lower electronic states, in our DFT code, 11 runs (162 to 163 atoms): 40 to 60 s each on one H100.", "PBEsol stresses of the perfect crystal, for its lattice, in our DFT code (1 atoms): 4 s on 16 vCPUs (AMD EPYC).", "PBEsol single point, with a search for lower electronic states, in our DFT code, 10 runs (107 to 163 atoms): 22 to 37 s each on one H100.", "RPBE stresses of the perfect crystal, for its lattice, in our DFT code (1 atoms): 5 s on 16 vCPUs (AMD EPYC).", "RPBE single point, with a search for lower electronic states, in our DFT code, 10 runs (107 to 163 atoms): 24 to 45 s each on one H100.", "PBEsol single point, with a search for lower electronic states, in our DFT code (163 atoms): 26 s on one H200.", "RPBE single point, with a search for lower electronic states, in our DFT code (163 atoms): 27 s on one H200.", "r²SCAN relaxations of forms, paths and saddles in our DFT code, 8 runs (107 to 108 atoms): 525 to 1,811 s each on 8 vCPUs (AMD EPYC, Intel Xeon).", "r²SCAN single point, with a search for lower electronic states, in our DFT code, 5 runs (107 to 108 atoms): 26 to 34 s each on one H200.", "r²SCAN single point, with a search for lower electronic states, in our DFT code (108 atoms): 338 s on 16 vCPUs (AMD EPYC).", "PBEsol single point, with a search for lower electronic states, in our DFT code (108 atoms): 364 s on 8 vCPUs (AMD EPYC).", "RPBE single point, with a search for lower electronic states, in our DFT code (108 atoms): 389 s on 8 vCPUs (AMD EPYC)."]}